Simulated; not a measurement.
{"formula": "Cu3Zn(P2O7)2", "space_group": "P2_1/c", "property": "orbital make-up of the electronic states", "method": {"name": "r²SCAN+U (U = 3 eV on Cu), with Löwdin's projections of the states", "program": "our DFT code", "known_error": "In our tests on eleven compounds of Cr to Ni, VASP's U, which acts on other orbitals than our DFT code's, gave the d states 1 to 9 points more of the valence edge, in one made the lowest empty state another band's, and moved the d states' centre up by up to 0.4 eV and the anion's p down by up to 0.6 in the five where those were compared, while another choice of orbitals often changes a share by 10 to 60% of itself."}, "notes": ["Our DFT code projects the states on free atoms' orbitals, made orthogonal by Löwdin's method, and our own script averages over energy, so counts and shares are approximate.", "A shell's centre is the mean energy of the middle 80% of its filled states, over all its element's atoms, and its marks are the means around their 10% and 90% points. Its count includes its share of the bonds, so a formally empty shell has one too.", "What a shell has below the lowest energy that is counted, as in the 2s bands of N, O and F, is left out, so its count can be short.", "In our tests against measurement (in arXiv:1505.05245 and arXiv:2007.11150), r²SCAN put the d states of Zn and Cd 1.6 to 3.2 eV too high.", "Energies are from the valence-band top, and states are counted down to −12 eV, or −17 for Zn 3d. A shell may have gaps between its marks, so its centre is a mean and needn't be a level. Weight in a distant band can pull a mark far out, and the centre too.", "The U lowers the filled states of the shell that it acts on and raises the empty ones, so these figures depend on its size.", "The shares of the highest filled and the lowest empty state are means over any states that are degenerate with them. Those within 0.3 eV can differ, since a flatter band nearby can outweigh that state.", "The rest of the states lies in shells that aren't named, such as most elements' outer s, or in no orbital, as between the atoms. Most metals' empty p shells aren't projected on, so their neighbours' counts and shares take in part of that weight.", "The remaining notes are on the crystal's structure and ground state.", "In our tests on ten oxides and oxychlorides of divalent Cu, the gap in r²SCAN with a U missed measured ones by 0.4 eV on average, and was from 1.0 too narrow to 0.4 too wide.", "r²SCAN+U can choose the wrong magnetic order, or give one to a crystal that really has none."], "caution": "The crystal's structure or ground state is in some doubt; see the notes after the results.", "values": {"filled_shells": {"Cu 3d": {"electrons_per_atom": 9.2, "centre_eV": -3.04, "lower_mark_eV": -5.4, "upper_mark_eV": -1.0}, "Zn 3d": {"electrons_per_atom": 9.9, "centre_eV": -5.13, "lower_mark_eV": -6.1, "upper_mark_eV": -3.6}, "P 3p": {"electrons_per_atom": 1.1, "centre_eV": -5.48, "lower_mark_eV": -9.0, "upper_mark_eV": -2.1}, "O 2p": {"electrons_per_atom": 5.1, "centre_eV": -3.15, "lower_mark_eV": -7.1, "upper_mark_eV": -0.5}}, "shares_within_0.3_eV_of_the_valence_band_top_percent": {"O 2p": 79, "Cu 3d": 17, "P 3p": 1, "the rest": 3}, "shares_within_0.3_eV_of_the_conduction_band_bottom_percent": {"Cu 3d": 71, "O 2p": 22, "P 3p": 1, "the rest": 6}, "shares_of_the_highest_filled_state_percent": {"O 2p": 86, "Cu 3d": 12, "the rest": 2}, "shares_of_the_lowest_empty_state_percent": {"Cu 3d": 71, "O 2p": 22, "P 3p": 2, "the rest": 6}}, "structure": {"cell": {"a": 7.083, "b": 7.815, "c": 9.255, "beta": 107.2}, "sites": [["Cu", "2a", 0, 0, 0], ["Cu", "4e", 0.1721, 0.1326, 0.5036], ["Zn", "2b", 0.5, 0, 0], ["P", "4e", 0.1165, 0.7142, 0.8015], ["P", "4e", 0.4273, 0.0402, 0.2999], ["O", "4e", 0.0104, 0.5946, 0.8787], ["O", "4e", 0.0257, 0.7104, 0.6277], ["O", "4e", 0.1499, 0.6098, 0.3742], ["O", "4e", 0.3343, 0.6404, 0.8267], ["O", "4e", 0.3457, 0.1794, 0.3788], ["O", "4e", 0.3544, 0.5134, 0.147], ["O", "4e", 0.3551, 0.0719, 0.1265]], "relaxed_in": "r²SCAN+U (U = 3 eV on Cu)", "starting_structure": "a calculated one from the Materials Project"}, "ground_state": {"method": "r²SCAN+U", "program": "our DFT code", "energy_above_hull_meV_per_atom": 52, "magnetic_order": "antiferromagnetic"}, "notes_on_the_results": {"notes": ["The remaining notes are on the crystal's structure and ground state.", "In rougher runs, whose k-points may differ, another magnetic order lies only 2.7 meV per Cu above the one that is given, and has a gap in r²SCAN+U that is about 0.4 eV narrower.", "The electrons with a U may settle in several states, and this is the lowest that a search found in this cell."]}, "run_times": {"this_property": ["Our DFT code, r²SCAN+U single point with density of states (88 atoms, 36 k-points, 196-point k-mesh for the density of states, spin-polarised): 8.9 min on 16 vCPUs (AMD EPYC)."]}}